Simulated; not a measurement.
{"formula": "ZrBr", "space_group": "R-3m", "property": "electric field gradients and quadrupole couplings", "method": {"name": "r²SCAN+rVV10", "program": "dft", "known_error": "In our tests on 74 crystals, 83 quadrupole couplings of various elements lay typically 10% from the measured ones, and within 25% four times in five, though small ones can be far off."}, "notes": ["The gradients are for atoms at rest. Vzz is the tensor's principal value of largest size. A coupling is the size of eQVzz/h, for the isotope's tabulated quadrupole moment Q (Stone, IAEA, INDC(NDS)-0833, 2021)."], "caution": "Some of these results are doubtful; see the notes after them.", "values": {"sites": {"Zr": {"Vzz_1e21_V_per_m2": -1.14, "asymmetry": 0.0, "isotope": "91Zr", "quadrupole_coupling_size_MHz": 4.84, "highest_NQR_line_MHz": 1.45}, "Br": {"Vzz_1e21_V_per_m2": 4.54, "asymmetry": 0.0, "Vzz_axis": "along c", "isotope": "79Br", "quadrupole_coupling_size_MHz": 33.9, "highest_NQR_line_MHz": 17.0}}}, "structure": {"cell": {"a": 3.516, "c": 28.12}, "sites": [["Zr", "6c", 0, 0, 0.2082], ["Br", "6c", 0, 0, 0.3915]], "relaxed_in": "r²SCAN+rVV10", "starting_structure": "a calculated one from the Materials Project"}, "ground_state": {"method": "r²SCAN+rVV10", "program": "dft", "energy_above_hull_meV_per_atom": 0, "magnetic_order": "none"}, "notes_on_the_results": {"notes": ["By Löwdin's projections, Br's p orbital along the axis of Vzz holds 1.76 electrons, and the two across it 1.77 each on average. These counts move charge from anions to cations, so they compare only between sites with like neighbours, and to about 0.03 electron. In our tests an imbalance of under 0.2 electron followed the gradient poorly.", "At Zr, a coarser mesh of k-points may change the gradient by up to a quarter, or by 0.04 × 10²¹ V/m² where it is small.", "The remaining notes are on the crystal's structure and ground state.", "The crystal's relaxation began in space group C2/m with 4 atoms in the primitive cell, and ended within 0.03 Å of the higher symmetry of space group R-3m.", "The ground state's bands, in r²SCAN+rVV10, touch or overlap only slightly, and that functional can close a real gap."]}, "run_times": {"this_property": ["r²SCAN+rVV10 single point with electric field gradients, 2 runs (4 atoms): 14 s (4,232 k-points) and 28 s (10,368 k-points) on 16 vCPUs (AMD EPYC).", "r²SCAN+rVV10 single point (4 atoms, 2,166 k-points): 21 s on 16 vCPUs (AMD EPYC).", "Together these used 17 vCPU-minutes."]}}